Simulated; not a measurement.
{"formula": "PrRh2Ge2", "space_group": "I4/mmm", "property": "surface energy and work function", "of": {"face": "(0 0 1)", "termination": "half a plane of Pr, with Ge at 1.33 Å beneath it as cut"}, "method": {"name": "r²SCAN on a slab", "program": "our DFT code", "known_error": "In our r²SCAN tests, work functions were 0.2 eV too low on average and up to 0.7 (37 faces of 16 crystals), and five elements' mean surface energies within 21% of measurement; compounds' are untested."}, "notes": ["The surface stress is rough: in our test on one face of a metal, it went from 0.8 to 1.9 N/m with the mesh and the thickness.", "The cut leaves half of one plane on each side, and a face that ends in a whole plane can have very different values.", "The cut breaks 23.1 Pr–Ge (3.23 Å), 23.1 Pr–Rh (3.36 Å) and 5.8 Ge–Ge (2.66 Å) bonds per nm², for the two new faces together.", "The slab is bare and stoichiometric. A learned potential (PET-OMat) chose its cut and starting positions, from which r²SCAN relaxed it. A reconstruction may have been missed, and no other thickness was tried.", "The remaining notes are on the crystal's structure and ground state.", "Pr is calculated as trivalent, with its 4f electrons held in the core, so their moment and levels are left out. Its PAW file is pslibrary's, regenerated with an added f projector that was set by agreement with VASP."], "caution": "The crystal's structure or ground state is in some doubt; see the notes after the results.", "values": {"surface_energy_J_per_m2": 1.28, "work_function_eV": 2.27, "tensile_surface_stress_averaged_over_directions_N_per_m": 0.7, "outer_atoms_move_out_from_slab_middle_A": {"Pr": -0.46}}, "structure": {"cell": {"a": 4.165, "c": 10.539}, "sites": [["Pr", "2a", 0, 0, 0], ["Rh", "4d", 0, 0.5, 0.25], ["Ge", "4e", 0, 0, 0.3739]], "relaxed_in": "r²SCAN", "starting_structure": "a measured one from the Crystallography Open Database", "slab": {"atoms": 30, "thickness_A": 15.8, "surface_cell": {"a": 5.89, "b": 5.89, "gamma": 90.0}}}, "ground_state": {"method": "r²SCAN", "program": "our DFT code", "energy_above_hull_meV_per_atom": 0, "magnetic_order_without_4f_moments": "none"}, "notes_on_the_results": {"notes": ["Another cut of this face gives 1.23 J/m², as the mean of its two sides.", "The remaining notes are on the crystal's structure and ground state.", "Learned potentials relaxed some other structures of this formula and put them higher, and DFT didn't calculate them, so one may still be lower."]}, "run_times": {"this_property": ["The learned potential PET-OMat, first guess at the structure, which DFT may not use (5 atoms): 7 s on 4 vCPUs (AMD EPYC).", "The learned potential PET-OMat, screening and relaxations of candidate slabs, 3 runs (at most 112 atoms): from 27 s (1 face) to 2.2 min (13 faces) on 16 vCPUs (AMD EPYC), summing to 3.2 min.", "Our DFT code, r²SCAN relaxation in a fixed cell, 5 runs (cell with vacuum): from 17 s (15 atoms, 81 k-points, 5 steps) to 93 s (40 atoms, 36 k-points, 6 steps) on 16 vCPUs (AMD EPYC), summing to 4.5 min.", "Our DFT code, r²SCAN single point, 4 runs: from 17 s (5 atoms, 13×13×13 k-mesh) to 67 s (5 atoms, 2,275 k-points) on 4 vCPUs (AMD EPYC), summing to 3.1 min.", "Our DFT code, r²SCAN single point, 6 runs: from 23 s (10 atoms, 1,300 k-points) to 67 s (40 atoms, 65 k-points, cell with vacuum) on 16 vCPUs (AMD EPYC), summing to 4.6 min.", "Together these used 3.5 vCPU-hours.", "These runs were for 5 cuts of its faces together."]}}